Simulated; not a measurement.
{"formula": "Sr2MgBiSb", "space_group": "Cmc2_1", "property": "point defect", "of": {"defect": "interstitial H"}, "method": {"name": "HSE06 supercell at one k-point, with the atoms held where r²SCAN+rVV10 left them after a search in PBEsol, and corrected for its size", "program": "VASP 6.6.1, with our DFT code for the band gap and the permittivities, and pydefect 0.10.1 for the correction", "known_error": "Hydrogen's levels were 0.09 eV from measured ones on average in eight semiconductors."}, "notes": ["Charges from +1 to −1 were calculated, in a supercell of 50 atoms whose images lie 12.2 Å apart. There, at one mean-value k-point, away from Γ, VASP relaxed eleven defect structures with PBEsol, and then, with r²SCAN+rVV10, the best at each charge that the defect held. A relaxation stops, often at its first step in the second functional, once it is predicted to gain under 4 meV more in the first or 8 meV in the second, and that gain is counted. One that runs out of steps may have up to 50 meV left. The size correction (after Kumagai and Oba) uses a static permittivity of 14.9 to 15.8 by axis.", "Only its likeliest places were calculated, so a lower one may have been missed. Only the nearest neighbours are listed, so longer bonds may be left out.", "The remaining notes are on the crystal's structure and ground state.", "Without spin–orbit coupling, the gap in r²SCAN+rVV10 of a compound of Pb, Bi or Po can be far wider than the real one, as it is in PbTe and Bi₂Te₃.", "With spin–orbit coupling a gap in r²SCAN+rVV10 is usually too narrow, so it needn't be nearer the real one than the gap without."], "values": {"host_band_gap_eV": 1.18, "stable_charges": [1, -1], "transition_levels": [{"charges": "+1/-1", "above_valence_band_eV": 0.39, "below_conduction_band_eV": 0.79}]}, "structure": {"cell": {"a": 4.822, "b": 18.128, "c": 7.845}, "sites": [["Sr", "4a", 0, 0.0262, 0], ["Sr", "4a", 0, 0.1993, 0.3149], ["Mg", "4a", 0, 0.4051, 0.1557], ["Bi", "4a", 0, 0.173, 0.7501], ["Sb", "4a", 0, 0.4371, 0.7875]], "relaxed_in": "r²SCAN+rVV10", "starting_structure": "a calculated one from the Open Quantum Materials Database"}, "ground_state": {"method": "r²SCAN+rVV10", "program": "our DFT code", "energy_above_hull_meV_per_atom": 0, "magnetic_order": "none"}, "notes_on_the_results": {"notes": ["VASP then ran HSE06 on four of the defect's structures and on the perfect cell, with the atoms held. Those are the states that were stable in r²SCAN or might become so, and the hybrid hasn't tested any other charge. The valence-band top is the perfect cell's highest level, moved by r²SCAN's step from its k-point to the true top, and the gap of 1.2 eV is HSE06's by our DFT code. These values leave out spin–orbit coupling, which narrows the ground state's gap by 0.34 eV.", "As the Fermi level rises through the gap, the defect's charge goes from +1 to −1. (+1/−1) lies 0.39 eV above the valence-band top and 0.79 eV below the conduction-band bottom. It takes more than one electron at once (negative U), and there the charge 0 lies 0.36 eV higher by a hydrogen-like estimate.", "Counting from the valence-band top, the study from r²SCAN+rVV10's energies, in the same gap, has (+1/−1) at 0.32 eV.", "At a charge of +1, it has 1 Bi at 1.89 Å. At a charge of −1, it has 1 Mg at 2.02 Å and 3 Sr at 2.53 to 2.60 Å."]}, "run_times": {"this_property": ["Our DFT code, r²SCAN single point, 2 runs (10 atoms): 14 s (36 k-points) and 28 s (144 k-points) on 4 vCPUs (AMD EPYC).", "Our DFT code, r²SCAN single point with band energies, 2 runs (10 atoms, 36 k-points): 17 s (bands at 17 k-points) and 34 s (bands at 62 k-points) on 4 vCPUs (AMD EPYC).", "Our DFT code, HSE06 single point with band energies (10 atoms, 48 k-points, bands at 1 k-point): 2.0 min on 16 vCPUs (AMD EPYC).", "Our DFT code, r²SCAN single point with band energies (10 atoms, 48 k-points, bands at 4 k-points): 8 s on 4 vCPUs (AMD EPYC).", "Our DFT code, r²SCAN DFPT Γ-point phonons, permittivity and Born charges with their ground state (10 atoms, 80 k-points, 270-point k-mesh for the density and further k-points of its own for the field's response): 1.7 min on 16 vCPUs (AMD EPYC).", "pydefect, finite-size charge corrections, 16 runs: 2 to 3 s each on 4 vCPUs, summing to 34 s.", "Its runs, timed or not, include those on the perfect crystal, and the semilocal search for the defect's structures."]}}